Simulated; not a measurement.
{"formula": "Co4Nb2O9", "space_group": "P-3c1", "property": "magnetic ordering temperature, exchange couplings and magnons", "method": {"name": "r²SCAN+U (U = 2.3 eV on Co) fit to collinear orders' energies, with a classical Monte Carlo", "program": "The DFT code and UppASD 6.0.2", "known_error": "On oxides and fluorides with a U it was mostly too low, and came within a quarter of the measured ordering temperature for 7 of 9 in our first test but only 1 of 11 in a second, where it gave 0.1 to 2 times the measured one, and it was far too high for a ferromagnetic iodide."}, "notes": ["These values belong to the calculated collinear order, which may well not be the real one, and another order would have others.", "The couplings are from the energies of collinear orders, with the relaxed crystal held. 21 runs were made, in cells of up to 60 atoms. The k-meshes have 16 to 36 points.", "The Curie–Weiss temperature is much rougher than an ordering temperature, and can have the wrong sign where couplings compete.", "A coupling's neighbours are the number of such pairs that an atom of its first site has, on average.", "With the same couplings, quantum spins S would have mean-field and Curie–Weiss temperatures (S + 1)/S times as large as these classical ones.", "With a U the couplings and magnons may still be too strong. Classical spins order too low, which can hide that in the temperature.", "An element's sites are numbered as they come in the structure.", "The remaining notes are on the crystal's structure and ground state.", "In our tests on oxides, the gap in r²SCAN with a U missed measured ones by 0.5 eV on average, and was about as often too wide as too narrow.", "r²SCAN+U can choose the wrong magnetic order, or give one to a crystal that really has none."], "caution": "Some of these results are doubtful; see the notes after them.", "structure": {"cell": {"a": 5.183, "c": 14.096}, "sites": [["Co", "4d", "1/3", "2/3", 0.0158], ["Co", "4d", "1/3", "2/3", 0.3056], ["Nb", "4c", 0, 0, 0.1415], ["O", "6f", 0.2874, 0, 0.25], ["O", "12g", 0.023, 0.3421, 0.9158]], "relaxed_in": "r²SCAN+U (U = 2.3 eV on Co)", "starting_structure": "a measured one from the Crystallography Open Database"}, "values": {"neel_temperature_K": null, "mean_field_temperature_K": null, "curie_weiss_temperature_K": -8.9, "model_keeps_the_order": null, "magnon_bandwidth_meV": null, "mean_spins_with_what_they_induce_μB": {"Co1": 3.0, "Co2": 3.0}, "chief_couplings": [{"pair": "Co1–Co2", "distance_Å": 2.96, "neighbours": 1, "spins": "parallel", "J_meV": 2.41}, {"pair": "Co1–Co2", "distance_Å": 3.91, "neighbours": 3, "spins": "opposed", "J_meV": -0.72}, {"pair": "Co1–Co2", "distance_Å": 5.43, "neighbours": 3, "spins": "opposed", "J_meV": -0.5}, {"pair": "Co1–Co2", "distance_Å": 6.49, "neighbours": 3, "spins": "opposed", "J_meV": -0.11}, {"pair": "Co1–Co2", "distance_Å": 6.6, "neighbours": 3, "spins": "parallel", "J_meV": 0.12}, {"pair": "Co1–Co1", "distance_Å": 3.03, "neighbours": 3, "spins": "opposed", "J_meV": 1.27}, {"pair": "Co1–Co1", "distance_Å": 5.18, "neighbours": 6, "spins": "parallel", "J_meV": -0.3}, {"pair": "Co2–Co2", "distance_Å": 3.38, "neighbours": 3, "spins": "opposed", "J_meV": -0.86}, {"pair": "Co2–Co2", "distance_Å": 6.19, "neighbours": 3, "spins": "opposed", "J_meV": -0.55}]}, "measured": ["The measured magnetic order is antiferromagnetic, in ferromagnetic chains along c, coupled antiferromagnetically, at 5 K, by neutron diffraction, on a single crystal (Ding et al., arXiv:2002.10599, 2020).", "The measured Néel temperature is 27 K, by magnetic susceptibility, on a single crystal (Ding et al., arXiv:2002.10599, 2020).", "A real order can be non-collinear, or repeat over a longer distance than any of the few arrangements that are calculated.", "Measured: Curie-Weiss temperature -10 K."], "ground_state": {"method": "r²SCAN+U", "program": "dft", "energy_above_hull_meV_per_atom": 1, "magnetic_order": "antiferromagnetic"}, "notes_on_the_results": {"notes": ["They are fitted to E = −Σ J e·e over pairs of unit vectors, so a positive J favours parallel spins. There are 16 couplings, out to 7.0 Å, which take in those of longer bonds. Of the couplings, 7 are too small to tell from none, and taken as none. The fit has no separate term for 2 bonds within that reach. The fit misses the energies by 0.17 meV per spin, where those energies span 6.9 meV per spin. So large a misfit could hide weak couplings that matter, so the results are rough.", "All of one atom's couplings add up to: Co1 +1.13, Co2 +11.0 meV. In such a sum each counts as positive where it favours this order. In the model, parallel spins lie 4.2 meV per spin above this order, with the structure held.", "Cooled in UppASD, the model ends in a spiral or canted state, 0.08 meV per spin below this order. That gain is 2.5% of the cooled state's energy. In that state the Co1–Co1 pairs at 3.03 Å that are opposed in this order have a mean cosine of −0.43, and the Co1–Co2 pairs at 3.91 Å that are opposed in this order have a mean cosine of −0.74. The gain is under twice what the fit misses its own energies by, so it doesn't show which state is really lower.", "In a classical Monte Carlo (UppASD) the cooled state orders at 21 K, against 30 K in mean field. Since that state isn't the collinear order that was calculated, neither of its temperatures is given as a value."]}, "run_times": {"this_property": ["r²SCAN+U single point, 6 runs (30 atoms, 36 k-points, spin-polarised): 21 to 45 s each on 4 vCPUs, summing to 3.2 min.", "r²SCAN+U single point, 15 runs (spin-polarised): from 9 s (30 atoms, 36 k-points) to 44 s (60 atoms, 16 k-points) on 16 vCPUs (AMD EPYC), summing to 7.2 min.", "UppASD, classical Heisenberg Monte Carlo temperature scan with the model's ground state (8 spins and 82 couplings per cell, supercells of some thousands of spins): 32 s on 16 vCPUs (Intel Xeon).", "Together these used 2.3 vCPU-hours."]}}